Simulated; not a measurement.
{"series": "Short-range repulsion between Si and another atom", "what_changes": "the other atom's element", "about": "These values are gathered from the members' own records, and the series may have further members that aren't given here. A pair of members is compared in the methods that have both. The methods disagree on it if two put it in opposite orders, each by more than any stated margin, and it's otherwise too close to tell if one is within that margin. Signs are counted likewise. A percentage is null where the mean size is within the margin. Agreement between methods doesn't show that they're right.", "quantities": [{"quantity": "the closest approach at 10 eV, in Å", "methods_and_checks": [{"for": ["H", "He", "Li", "Be", "B", "C", "N", "O", "F", "Ne", "Na", "Mg", "Al", "Si", "P", "S", "Cl", "Ar", "K", "Ca", "Sc", "Ti", "V", "Cr", "Mn", "Fe", "Co", "Ni", "Cu", "Zn", "Ga", "Ge", "As", "Se", "Br", "Kr", "Rb", "Sr", "Y", "Zr", "Nb", "Mo", "Ru", "Rh", "Pd", "Ag", "Cd", "In", "Sn", "Sb", "Te", "I", "Xe", "Cs", "Ba", "La", "Lu", "Hf", "Ta", "W", "Re", "Os", "Ir", "Pt", "Au", "Hg", "Tl", "Pb", "Bi"], "about": "All-electron calculations in PySCF, spin-unrestricted, with scalar relativity (spin-free X2C), Gaussian nuclei, density fitting and no spin–orbit coupling. The basis is Dyall's uncontracted all-electron triple-zeta one, to which we added even-tempered diffuse functions, and d and f functions in its gaps. It has no counterpoise correction. Of the functionals, r²SCAN is the main one, and only ωB97M-V has a term for dispersion. At each distance r²SCAN searched the spins and the numbers of filled σ, π, δ and φ orbitals, in the like double-zeta basis, with real orbitals and the symmetry C2v. It moved one electron at a time, tried the neighbouring distances' configurations and orbitals, and tried opposite spins on the two atoms. The other methods ranked up to twelve of its configurations within 2 eV of its lowest, in that basis. Its own lowest few and each of theirs were then run in the triple-zeta basis, where each method gives its lowest. They all start from r²SCAN's orbitals, so they can miss a state that it puts higher or lacks, as where Hartree–Fock would part the two spins further, or slide into another of the same symmetry. No solution's stability was tested, so one may be a saddle point, and too high. For each free atom, up to eight within 2 eV were run in every method. A d-block atom was also run from every high-spin filling of its s and d orbitals, and of their hybrids. Under about 100 eV, Hartree–Fock then made a like search of its own for the pair, and gives the lower of its two results. MP2 and CCSD(T) weren't run on that search's states. The turning point of a head-on collision with that energy in the centre-of-mass frame, by interpolating each method's energies. MP2 and CCSD(T) freeze the inner shells of heavy pairs. Hartree–Fock has no correlation, so it's also tallied apart. Pairs of noble gases missed our check against 26 curves of 14 pairs, which were fitted to the scattering of fast beams between 1954 and 1974, and mostly come from one review (Leonas, Sov. Phys. Usp. 15, 266 (1973)). At the middles of those curves, from 0.4 to 78 eV, r²SCAN's closest approach is off by a mean 5.4% (the mark was 5%, the signed mean is +3.7% and the worst 13%), CCSD(T)'s by 5.4% and the ZBL formula's by 9.7%. In its changes between pairs, of a mean 0.61 Å, r²SCAN is off by 21% (the mark was a third), with the right sign in 219 of the 222 over 0.1 Å. Other pairs are unchecked."}, {"for": ["Tc"], "about": "All-electron calculations in PySCF, spin-unrestricted, with scalar relativity (spin-free X2C), Gaussian nuclei, density fitting and no spin–orbit coupling. The basis is Dyall's uncontracted all-electron triple-zeta one, to which we added even-tempered diffuse functions, and d and f functions in its gaps. It has no counterpoise correction. Of the functionals, r²SCAN is the main one, and only ωB97M-V has a term for dispersion. At each distance r²SCAN searched the spins and the numbers of filled σ, π, δ and φ orbitals, in the like double-zeta basis, with real orbitals and the symmetry C2v. It moved one electron at a time, tried the neighbouring distances' configurations and orbitals, and tried opposite spins on the two atoms. The other methods ranked up to twelve of its configurations within 2 eV of its lowest, in that basis. Its own lowest few and each of theirs were then run in the triple-zeta basis, where each method gives its lowest. They all start from r²SCAN's orbitals, so they can miss a state that it puts higher or lacks, as where Hartree–Fock would part the two spins further, or slide into another of the same symmetry. No solution's stability was tested, so one may be a saddle point, and too high. For each free atom, up to eight within 2 eV were run in every method. A d-block atom was also run from every high-spin filling of its s and d orbitals, and of their hybrids. Under about 100 eV, Hartree–Fock then made a like search of its own for the pair, and gives the lower of its two results. MP2 and CCSD(T) weren't run on that search's states. Since r²SCAN doesn't keep Tc's d⁵s², every method, with MP2 and CCSD(T), was also run under about 15 eV from the free atoms' Hartree–Fock orbitals, with Tc in that state and any spins opposed, and gives its lowest result. The turning point of a head-on collision with that energy in the centre-of-mass frame, by interpolating each method's energies. MP2 and CCSD(T) freeze the inner shells of heavy pairs. Hartree–Fock has no correlation, so it's also tallied apart. Pairs of noble gases missed our check against 26 curves of 14 pairs, which were fitted to the scattering of fast beams between 1954 and 1974, and mostly come from one review (Leonas, Sov. Phys. Usp. 15, 266 (1973)). At the middles of those curves, from 0.4 to 78 eV, r²SCAN's closest approach is off by a mean 5.4% (the mark was 5%, the signed mean is +3.7% and the worst 13%), CCSD(T)'s by 5.4% and the ZBL formula's by 9.7%. In its changes between pairs, of a mean 0.61 Å, r²SCAN is off by 21% (the mark was a third), with the right sign in 219 of the 222 over 0.1 Å. Other pairs are unchecked."}], "members": [{"member": "H", "r²SCAN": 0.822, "LDA": 0.817, "PBE0": 0.823, "ωB97M-V": 0.819, "Hartree–Fock": 0.837, "MP2": 0.823, "CCSD(T)": 0.821}, {"member": "He", "r²SCAN": 0.972, "LDA": 0.963, "PBE0": 0.973, "ωB97M-V": 0.975, "Hartree–Fock": 0.978, "MP2": 0.975, "CCSD(T)": 0.975}, {"member": "Li", "r²SCAN": 1.145, "LDA": 1.119, "PBE0": 1.144, "ωB97M-V": 1.14, "Hartree–Fock": 1.188, "MP2": 1.153, "CCSD(T)": 1.148}, {"member": "Be", "r²SCAN": 1.222, "LDA": 1.204, "PBE0": 1.226, "ωB97M-V": 1.231, "Hartree–Fock": 1.257, "MP2": 1.234, "CCSD(T)": 1.238}, {"member": "B", "r²SCAN": 1.174, "LDA": 1.154, "PBE0": 1.176, "ωB97M-V": 1.177, "Hartree–Fock": 1.214, "MP2": 1.178, "CCSD(T)": 1.182}, {"member": "C", "r²SCAN": 1.114, "LDA": 1.092, "PBE0": 1.114, "ωB97M-V": 1.112, "Hartree–Fock": 1.156, "MP2": 1.114, "CCSD(T)": 1.114}, {"member": "N", "r²SCAN": 1.087, "LDA": 1.07, "PBE0": 1.086, "ωB97M-V": 1.085, "Hartree–Fock": 1.121, "MP2": 1.088, "CCSD(T)": 1.09}, {"member": "O", "r²SCAN": 1.041, "LDA": 1.027, "PBE0": 1.042, "ωB97M-V": 1.039, "Hartree–Fock": 1.064, "MP2": 1.037, "CCSD(T)": 1.041}, {"member": "F", "r²SCAN": 1.063, "LDA": 1.05, "PBE0": 1.063, "ωB97M-V": 1.063, "Hartree–Fock": 1.077, "MP2": 1.061, "CCSD(T)": 1.063}, {"member": "Ne", "r²SCAN": 1.233, "LDA": 1.22, "PBE0": 1.235, "ωB97M-V": 1.238, "Hartree–Fock": 1.241, "MP2": 1.239, "CCSD(T)": 1.239}, {"member": "Na", "r²SCAN": 1.385, "LDA": 1.365, "PBE0": 1.389, "ωB97M-V": 1.389, "Hartree–Fock": 1.423, "MP2": 1.392, "CCSD(T)": 1.392}, {"member": "Mg", "r²SCAN": 1.472, "LDA": 1.453, "PBE0": 1.476, "ωB97M-V": 1.486, "Hartree–Fock": 1.51, "MP2": 1.485, "CCSD(T)": 1.484}, {"member": "Al", "r²SCAN": 1.43, "LDA": 1.409, "PBE0": 1.434, "ωB97M-V": 1.435, "Hartree–Fock": 1.48, "MP2": 1.433, "CCSD(T)": 1.437}, {"member": "Si", "r²SCAN": 1.377, "LDA": 1.353, "PBE0": 1.379, "ωB97M-V": 1.377, "Hartree–Fock": 1.43, "MP2": 1.373, "CCSD(T)": 1.379}, {"member": "P", "r²SCAN": 1.359, "LDA": 1.339, "PBE0": 1.359, "ωB97M-V": 1.357, "Hartree–Fock": 1.403, "MP2": 1.361, "CCSD(T)": 1.364}, {"member": "S", "r²SCAN": 1.324, "LDA": 1.307, "PBE0": 1.323, "ωB97M-V": 1.32, "Hartree–Fock": 1.353, "MP2": 1.32, "CCSD(T)": 1.324}, {"member": "Cl", "r²SCAN": 1.363, "LDA": 1.346, "PBE0": 1.363, "ωB97M-V": 1.363, "Hartree–Fock": 1.389, "MP2": 1.361, "CCSD(T)": 1.365}, {"member": "Ar", "r²SCAN": 1.499, "LDA": 1.479, "PBE0": 1.5, "ωB97M-V": 1.506, "Hartree–Fock": 1.532, "MP2": 1.507, "CCSD(T)": 1.509}, {"member": "K", "r²SCAN": 1.53, "LDA": 1.504, "PBE0": 1.535, "ωB97M-V": 1.537, "Hartree–Fock": 1.607, "MP2": 1.55, "CCSD(T)": 1.551}, {"member": "Ca", "r²SCAN": 1.486, "LDA": 1.463, "PBE0": 1.499, "ωB97M-V": 1.505, "Hartree–Fock": 1.602, "MP2": 1.517, "CCSD(T)": 1.525}, {"member": "Sc", "r²SCAN": 1.431, "LDA": 1.4, "PBE0": 1.438, "ωB97M-V": 1.443, "Hartree–Fock": 1.523, "MP2": 1.444, "CCSD(T)": 1.453}, {"member": "Ti", "r²SCAN": 1.41, "LDA": 1.375, "PBE0": 1.413, "ωB97M-V": 1.419, "Hartree–Fock": 1.503, "MP2": 1.42, "CCSD(T)": 1.424}, {"member": "V", "r²SCAN": 1.389, "LDA": 1.36, "PBE0": 1.395, "ωB97M-V": 1.396, "Hartree–Fock": 1.476, "MP2": 1.402, "CCSD(T)": 1.4}, {"member": "Cr", "r²SCAN": 1.388, "LDA": 1.357, "PBE0": 1.397, "ωB97M-V": 1.395, "Hartree–Fock": 1.475, "MP2": 1.412, "CCSD(T)": 1.397}, {"member": "Mn", "r²SCAN": 1.382, "LDA": 1.338, "PBE0": 1.393, "ωB97M-V": 1.397, "Hartree–Fock": 1.518, "MP2": 1.387, "CCSD(T)": 1.408}, {"member": "Fe", "r²SCAN": 1.338, "LDA": 1.301, "PBE0": 1.353, "ωB97M-V": 1.354, "Hartree–Fock": 1.467, "MP2": 1.305, "CCSD(T)": 1.355}, {"member": "Co", "r²SCAN": 1.315, "LDA": 1.274, "PBE0": 1.33, "ωB97M-V": 1.332, "Hartree–Fock": 1.452, "MP2": 1.266, "CCSD(T)": 1.326}, {"member": "Ni", "r²SCAN": 1.304, "LDA": 1.273, "PBE0": 1.314, "ωB97M-V": 1.314, "Hartree–Fock": 1.416, "MP2": 1.276, "CCSD(T)": 1.307}, {"member": "Cu", "r²SCAN": 1.34, "LDA": 1.327, "PBE0": 1.351, "ωB97M-V": 1.354, "Hartree–Fock": 1.387, "MP2": 1.346, "CCSD(T)": 1.352}, {"member": "Zn", "r²SCAN": 1.425, "LDA": 1.409, "PBE0": 1.436, "ωB97M-V": 1.44, "Hartree–Fock": 1.479, "MP2": 1.431, "CCSD(T)": 1.44}, {"member": "Ga", "r²SCAN": 1.431, "LDA": 1.41, "PBE0": 1.44, "ωB97M-V": 1.442, "Hartree–Fock": 1.491, "MP2": 1.434, "CCSD(T)": 1.442}, {"member": "Ge", "r²SCAN": 1.415, "LDA": 1.39, "PBE0": 1.421, "ωB97M-V": 1.421, "Hartree–Fock": 1.477, "MP2": 1.412, "CCSD(T)": 1.421}, {"member": "As", "r²SCAN": 1.423, "LDA": 1.401, "PBE0": 1.426, "ωB97M-V": 1.426, "Hartree–Fock": 1.474, "MP2": 1.426, "CCSD(T)": 1.431}, {"member": "Se", "r²SCAN": 1.411, "LDA": 1.391, "PBE0": 1.412, "ωB97M-V": 1.409, "Hartree–Fock": 1.445, "MP2": 1.407, "CCSD(T)": 1.413}, {"member": "Br", "r²SCAN": 1.47, "LDA": 1.451, "PBE0": 1.47, "ωB97M-V": 1.471, "Hartree–Fock": 1.501, "MP2": 1.476, "CCSD(T)": 1.48}, {"member": "Kr", "r²SCAN": 1.61, "LDA": 1.589, "PBE0": 1.61, "ωB97M-V": 1.617, "Hartree–Fock": 1.645, "MP2": 1.622, "CCSD(T)": 1.626}, {"member": "Rb", "r²SCAN": 1.637, "LDA": 1.613, "PBE0": 1.639, "ωB97M-V": 1.642, "Hartree–Fock": 1.705, "MP2": 1.65, "CCSD(T)": 1.656}, {"member": "Sr", "r²SCAN": 1.604, "LDA": 1.585, "PBE0": 1.611, "ωB97M-V": 1.619, "Hartree–Fock": 1.693, "MP2": 1.627, "CCSD(T)": 1.637}, {"member": "Y", "r²SCAN": 1.552, "LDA": 1.525, "PBE0": 1.552, "ωB97M-V": 1.558, "Hartree–Fock": 1.612, "MP2": 1.558, "CCSD(T)": 1.566}, {"member": "Zr", "r²SCAN": 1.522, "LDA": 1.488, "PBE0": 1.519, "ωB97M-V": 1.52, "Hartree–Fock": 1.579, "MP2": 1.517, "CCSD(T)": 1.528}, {"member": "Nb", "r²SCAN": 1.499, "LDA": 1.471, "PBE0": 1.5, "ωB97M-V": 1.497, "Hartree–Fock": 1.563, "MP2": 1.491, "CCSD(T)": 1.506}, {"member": "Mo", "r²SCAN": 1.49, "LDA": 1.46, "PBE0": 1.492, "ωB97M-V": 1.485, "Hartree–Fock": 1.564, "MP2": 1.482, "CCSD(T)": 1.493}, {"member": "Tc", "r²SCAN": 1.453, "LDA": 1.422, "PBE0": 1.452, "ωB97M-V": 1.45, "Hartree–Fock": 1.53, "MP2": 1.445, "CCSD(T)": 1.46}, {"member": "Ru", "r²SCAN": 1.42, "LDA": 1.387, "PBE0": 1.422, "ωB97M-V": 1.413, "Hartree–Fock": 1.489, "MP2": 1.396, "CCSD(T)": 1.419}, {"member": "Rh", "r²SCAN": 1.396, "LDA": 1.369, "PBE0": 1.399, "ωB97M-V": 1.397, "Hartree–Fock": 1.463, "MP2": 1.38, "CCSD(T)": 1.397}, {"member": "Pd", "r²SCAN": 1.417, "LDA": 1.397, "PBE0": 1.425, "ωB97M-V": 1.43, "Hartree–Fock": 1.458, "MP2": 1.412, "CCSD(T)": 1.419}, {"member": "Ag", "r²SCAN": 1.482, "LDA": 1.459, "PBE0": 1.49, "ωB97M-V": 1.491, "Hartree–Fock": 1.524, "MP2": 1.476, "CCSD(T)": 1.487}, {"member": "Cd", "r²SCAN": 1.555, "LDA": 1.534, "PBE0": 1.563, "ωB97M-V": 1.566, "Hartree–Fock": 1.606, "MP2": 1.555, "CCSD(T)": 1.566}, {"member": "In", "r²SCAN": 1.561, "LDA": 1.536, "PBE0": 1.567, "ωB97M-V": 1.569, "Hartree–Fock": 1.622, "MP2": 1.558, "CCSD(T)": 1.568}, {"member": "Sn", "r²SCAN": 1.55, "LDA": 1.521, "PBE0": 1.554, "ωB97M-V": 1.554, "Hartree–Fock": 1.616, "MP2": 1.54, "CCSD(T)": 1.552}, {"member": "Sb", "r²SCAN": 1.565, "LDA": 1.537, "PBE0": 1.566, "ωB97M-V": 1.566, "Hartree–Fock": 1.619, "MP2": 1.563, "CCSD(T)": 1.57}, {"member": "Te", "r²SCAN": 1.563, "LDA": 1.537, "PBE0": 1.561, "ωB97M-V": 1.559, "Hartree–Fock": 1.602, "MP2": 1.554, "CCSD(T)": 1.562}, {"member": "I", "r²SCAN": 1.624, "LDA": 1.6, "PBE0": 1.622, "ωB97M-V": 1.624, "Hartree–Fock": 1.66, "MP2": 1.622, "CCSD(T)": 1.629}, {"member": "Xe", "r²SCAN": 1.743, "LDA": 1.72, "PBE0": 1.743, "ωB97M-V": 1.75, "Hartree–Fock": 1.785, "MP2": 1.751, "CCSD(T)": 1.756}, {"member": "Cs", "r²SCAN": 1.736, "LDA": 1.713, "PBE0": 1.737, "ωB97M-V": 1.741, "Hartree–Fock": 1.805, "MP2": 1.755, "CCSD(T)": 1.758}, {"member": "Ba", "r²SCAN": 1.675, "LDA": 1.659, "PBE0": 1.68, "ωB97M-V": 1.687, "Hartree–Fock": 1.752, "MP2": 1.7, "CCSD(T)": 1.706}, {"member": "La", "r²SCAN": 1.626, "LDA": 1.597, "PBE0": 1.626, "ωB97M-V": 1.626, "Hartree–Fock": 1.696, "MP2": 1.643, "CCSD(T)": 1.648}, {"member": "Lu", "r²SCAN": 1.544, "LDA": 1.523, "PBE0": 1.553, "ωB97M-V": 1.557, "Hartree–Fock": 1.611, "MP2": 1.548, "CCSD(T)": 1.563}, {"member": "Hf", "r²SCAN": 1.534, "LDA": 1.503, "PBE0": 1.538, "ωB97M-V": 1.538, "Hartree–Fock": 1.596, "MP2": 1.531, "CCSD(T)": 1.543}, {"member": "Ta", "r²SCAN": 1.516, "LDA": 1.496, "PBE0": 1.523, "ωB97M-V": 1.528, "Hartree–Fock": 1.578, "MP2": 1.522, "CCSD(T)": 1.533}, {"member": "W", "r²SCAN": 1.511, "LDA": 1.486, "PBE0": 1.516, "ωB97M-V": 1.515, "Hartree–Fock": 1.583, "MP2": 1.51, "CCSD(T)": 1.518}, {"member": "Re", "r²SCAN": 1.501, "LDA": 1.474, "PBE0": 1.505, "ωB97M-V": 1.509, "Hartree–Fock": 1.578, "MP2": 1.504, "CCSD(T)": 1.517}, {"member": "Os", "r²SCAN": 1.467, "LDA": 1.443, "PBE0": 1.47, "ωB97M-V": 1.474, "Hartree–Fock": 1.534, "MP2": 1.464, "CCSD(T)": 1.479}, {"member": "Ir", "r²SCAN": 1.442, "LDA": 1.416, "PBE0": 1.444, "ωB97M-V": 1.445, "Hartree–Fock": 1.503, "MP2": 1.435, "CCSD(T)": 1.449}, {"member": "Pt", "r²SCAN": 1.436, "LDA": 1.416, "PBE0": 1.441, "ωB97M-V": 1.442, "Hartree–Fock": 1.488, "MP2": 1.431, "CCSD(T)": 1.441}, {"member": "Au", "r²SCAN": 1.493, "LDA": 1.475, "PBE0": 1.501, "ωB97M-V": 1.503, "Hartree–Fock": 1.543, "MP2": 1.494, "CCSD(T)": 1.503}, {"member": "Hg", "r²SCAN": 1.583, "LDA": 1.564, "PBE0": 1.589, "ωB97M-V": 1.591, "Hartree–Fock": 1.625, "MP2": 1.59, "CCSD(T)": 1.598}, {"member": "Tl", "r²SCAN": 1.595, "LDA": 1.569, "PBE0": 1.599, "ωB97M-V": 1.6, "Hartree–Fock": 1.652, "MP2": 1.596, "CCSD(T)": 1.605}, {"member": "Pb", "r²SCAN": 1.591, "LDA": 1.561, "PBE0": 1.594, "ωB97M-V": 1.593, "Hartree–Fock": 1.657, "MP2": 1.585, "CCSD(T)": 1.596}, {"member": "Bi", "r²SCAN": 1.612, "LDA": 1.582, "PBE0": 1.612, "ωB97M-V": 1.612, "Hartree–Fock": 1.668, "MP2": 1.612, "CCSD(T)": 1.619}], "agreement": {"margin": 0.005, "all methods but Hartree–Fock": {"on_each_member's_sign": {"agree": 70, "disagree": 0}, "on_each_pair's_order": {"agree": 2288, "disagree": 40, "too_close_to_tell": 87}}, "all methods": {"on_each_member's_sign": {"agree": 70, "disagree": 0}, "on_each_pair's_order": {"agree": 2208, "disagree": 114, "too_close_to_tell": 93}}, "LDA against r²SCAN": {"on_each_member's_sign": {"agree": 70, "disagree": 0}, "on_each_pair's_order": {"agree": 2345, "disagree": 4, "too_close_to_tell": 66}, "mean_difference": -0.0237, "mean_absolute_difference_as_percent_of_the_mean_size": 1.7, "mean_absolute_difference_in_changes_between_members_as_percent_of_their_mean_size": 4.1}, "PBE0 against r²SCAN": {"on_each_member's_sign": {"agree": 70, "disagree": 0}, "on_each_pair's_order": {"agree": 2344, "disagree": 1, "too_close_to_tell": 70}, "mean_difference": 0.00383, "mean_absolute_difference_as_percent_of_the_mean_size": 0.3, "mean_absolute_difference_in_changes_between_members_as_percent_of_their_mean_size": 2.5}, "ωB97M-V against r²SCAN": {"on_each_member's_sign": {"agree": 70, "disagree": 0}, "on_each_pair's_order": {"agree": 2329, "disagree": 8, "too_close_to_tell": 78}, "mean_difference": 0.00514, "mean_absolute_difference_as_percent_of_the_mean_size": 0.4, "mean_absolute_difference_in_changes_between_members_as_percent_of_their_mean_size": 3.8}, "MP2 against r²SCAN": {"on_each_member's_sign": {"agree": 70, "disagree": 0}, "on_each_pair's_order": {"agree": 2316, "disagree": 21, "too_close_to_tell": 78}, "mean_difference": 0.00127, "mean_absolute_difference_as_percent_of_the_mean_size": 0.6, "mean_absolute_difference_in_changes_between_members_as_percent_of_their_mean_size": 7.0}, "CCSD(T) against r²SCAN": {"on_each_member's_sign": {"agree": 70, "disagree": 0}, "on_each_pair's_order": {"agree": 2330, "disagree": 12, "too_close_to_tell": 73}, "mean_difference": 0.00983, "mean_absolute_difference_as_percent_of_the_mean_size": 0.7, "mean_absolute_difference_in_changes_between_members_as_percent_of_their_mean_size": 4.8}, "Hartree–Fock against r²SCAN": {"on_each_member's_sign": {"agree": 70, "disagree": 0}, "on_each_pair's_order": {"agree": 2251, "disagree": 77, "too_close_to_tell": 87}, "mean_difference": 0.0582, "mean_absolute_difference_as_percent_of_the_mean_size": 4.1, "mean_absolute_difference_in_changes_between_members_as_percent_of_their_mean_size": 15.8}}}, {"quantity": "the closest approach at 100 eV, in Å", "methods_and_checks": [{"for": ["H", "He", "Li", "Be", "B", "C", "N", "O", "F", "Ne", "Na", "Mg", "Al", "Si", "P", "S", "Cl", "Ar", "K", "Ca", "Sc", "Ti", "V", "Cr", "Mn", "Fe", "Co", "Ni", "Cu", "Zn", "Ga", "Ge", "As", "Se", "Br", "Kr", "Rb", "Sr", "Y", "Zr", "Nb", "Mo", "Ru", "Rh", "Pd", "Ag", "Cd", "In", "Sn", "Sb", "Te", "I", "Xe", "Cs", "Ba", "La", "Lu", "Hf", "Ta", "W", "Re", "Os", "Ir", "Pt", "Au", "Hg", "Tl", "Pb", "Bi"], "about": "All-electron calculations in PySCF, spin-unrestricted, with scalar relativity (spin-free X2C), Gaussian nuclei, density fitting and no spin–orbit coupling. The basis is Dyall's uncontracted all-electron triple-zeta one, to which we added even-tempered diffuse functions, and d and f functions in its gaps. It has no counterpoise correction. Of the functionals, r²SCAN is the main one, and only ωB97M-V has a term for dispersion. At each distance r²SCAN searched the spins and the numbers of filled σ, π, δ and φ orbitals, in the like double-zeta basis, with real orbitals and the symmetry C2v. It moved one electron at a time, tried the neighbouring distances' configurations and orbitals, and tried opposite spins on the two atoms. The other methods ranked up to twelve of its configurations within 2 eV of its lowest, in that basis. Its own lowest few and each of theirs were then run in the triple-zeta basis, where each method gives its lowest. They all start from r²SCAN's orbitals, so they can miss a state that it puts higher or lacks, as where Hartree–Fock would part the two spins further, or slide into another of the same symmetry. No solution's stability was tested, so one may be a saddle point, and too high. For each free atom, up to eight within 2 eV were run in every method. A d-block atom was also run from every high-spin filling of its s and d orbitals, and of their hybrids. Under about 100 eV, Hartree–Fock then made a like search of its own for the pair, and gives the lower of its two results. MP2 and CCSD(T) weren't run on that search's states. The turning point of a head-on collision with that energy in the centre-of-mass frame, by interpolating each method's energies. MP2 and CCSD(T) freeze the inner shells of heavy pairs. Hartree–Fock has no correlation, so it's also tallied apart. Pairs of noble gases missed our check against 26 curves of 14 pairs, which were fitted to the scattering of fast beams between 1954 and 1974, and mostly come from one review (Leonas, Sov. Phys. Usp. 15, 266 (1973)). At the middles of those curves, from 0.4 to 78 eV, r²SCAN's closest approach is off by a mean 5.4% (the mark was 5%, the signed mean is +3.7% and the worst 13%), CCSD(T)'s by 5.4% and the ZBL formula's by 9.7%. In its changes between pairs, of a mean 0.61 Å, r²SCAN is off by 21% (the mark was a third), with the right sign in 219 of the 222 over 0.1 Å. Other pairs are unchecked."}, {"for": ["Tc"], "about": "All-electron calculations in PySCF, spin-unrestricted, with scalar relativity (spin-free X2C), Gaussian nuclei, density fitting and no spin–orbit coupling. The basis is Dyall's uncontracted all-electron triple-zeta one, to which we added even-tempered diffuse functions, and d and f functions in its gaps. It has no counterpoise correction. Of the functionals, r²SCAN is the main one, and only ωB97M-V has a term for dispersion. At each distance r²SCAN searched the spins and the numbers of filled σ, π, δ and φ orbitals, in the like double-zeta basis, with real orbitals and the symmetry C2v. It moved one electron at a time, tried the neighbouring distances' configurations and orbitals, and tried opposite spins on the two atoms. The other methods ranked up to twelve of its configurations within 2 eV of its lowest, in that basis. Its own lowest few and each of theirs were then run in the triple-zeta basis, where each method gives its lowest. They all start from r²SCAN's orbitals, so they can miss a state that it puts higher or lacks, as where Hartree–Fock would part the two spins further, or slide into another of the same symmetry. No solution's stability was tested, so one may be a saddle point, and too high. For each free atom, up to eight within 2 eV were run in every method. A d-block atom was also run from every high-spin filling of its s and d orbitals, and of their hybrids. Under about 100 eV, Hartree–Fock then made a like search of its own for the pair, and gives the lower of its two results. MP2 and CCSD(T) weren't run on that search's states. Since r²SCAN doesn't keep Tc's d⁵s², every method, with MP2 and CCSD(T), was also run under about 15 eV from the free atoms' Hartree–Fock orbitals, with Tc in that state and any spins opposed, and gives its lowest result. The turning point of a head-on collision with that energy in the centre-of-mass frame, by interpolating each method's energies. MP2 and CCSD(T) freeze the inner shells of heavy pairs. Hartree–Fock has no correlation, so it's also tallied apart. Pairs of noble gases missed our check against 26 curves of 14 pairs, which were fitted to the scattering of fast beams between 1954 and 1974, and mostly come from one review (Leonas, Sov. Phys. Usp. 15, 266 (1973)). At the middles of those curves, from 0.4 to 78 eV, r²SCAN's closest approach is off by a mean 5.4% (the mark was 5%, the signed mean is +3.7% and the worst 13%), CCSD(T)'s by 5.4% and the ZBL formula's by 9.7%. In its changes between pairs, of a mean 0.61 Å, r²SCAN is off by 21% (the mark was a third), with the right sign in 219 of the 222 over 0.1 Å. Other pairs are unchecked."}], "members": [{"member": "H", "r²SCAN": 0.384, "LDA": 0.383, "PBE0": 0.384, "ωB97M-V": 0.384, "Hartree–Fock": 0.386, "MP2": 0.384, "CCSD(T)": 0.384}, {"member": "He", "r²SCAN": 0.522, "LDA": 0.52, "PBE0": 0.522, "ωB97M-V": 0.522, "Hartree–Fock": 0.524, "MP2": 0.523, "CCSD(T)": 0.523}, {"member": "Li", "r²SCAN": 0.581, "LDA": 0.579, "PBE0": 0.581, "ωB97M-V": 0.581, "Hartree–Fock": 0.585, "MP2": 0.582, "CCSD(T)": 0.581}, {"member": "Be", "r²SCAN": 0.621, "LDA": 0.617, "PBE0": 0.621, "ωB97M-V": 0.621, "Hartree–Fock": 0.626, "MP2": 0.621, "CCSD(T)": 0.622}, {"member": "B", "r²SCAN": 0.647, "LDA": 0.643, "PBE0": 0.647, "ωB97M-V": 0.647, "Hartree–Fock": 0.652, "MP2": 0.647, "CCSD(T)": 0.648}, {"member": "C", "r²SCAN": 0.668, "LDA": 0.662, "PBE0": 0.667, "ωB97M-V": 0.667, "Hartree–Fock": 0.674, "MP2": 0.667, "CCSD(T)": 0.668}, {"member": "N", "r²SCAN": 0.699, "LDA": 0.693, "PBE0": 0.698, "ωB97M-V": 0.699, "Hartree–Fock": 0.706, "MP2": 0.699, "CCSD(T)": 0.7}, {"member": "O", "r²SCAN": 0.727, "LDA": 0.722, "PBE0": 0.727, "ωB97M-V": 0.728, "Hartree–Fock": 0.734, "MP2": 0.728, "CCSD(T)": 0.728}, {"member": "F", "r²SCAN": 0.749, "LDA": 0.745, "PBE0": 0.749, "ωB97M-V": 0.749, "Hartree–Fock": 0.753, "MP2": 0.749, "CCSD(T)": 0.75}, {"member": "Ne", "r²SCAN": 0.773, "LDA": 0.769, "PBE0": 0.772, "ωB97M-V": 0.773, "Hartree–Fock": 0.774, "MP2": 0.773, "CCSD(T)": 0.773}, {"member": "Na", "r²SCAN": 0.789, "LDA": 0.785, "PBE0": 0.789, "ωB97M-V": 0.789, "Hartree–Fock": 0.792, "MP2": 0.789, "CCSD(T)": 0.789}, {"member": "Mg", "r²SCAN": 0.808, "LDA": 0.804, "PBE0": 0.808, "ωB97M-V": 0.809, "Hartree–Fock": 0.812, "MP2": 0.808, "CCSD(T)": 0.809}, {"member": "Al", "r²SCAN": 0.821, "LDA": 0.817, "PBE0": 0.822, "ωB97M-V": 0.822, "Hartree–Fock": 0.827, "MP2": 0.821, "CCSD(T)": 0.822}, {"member": "Si", "r²SCAN": 0.834, "LDA": 0.828, "PBE0": 0.834, "ωB97M-V": 0.834, "Hartree–Fock": 0.841, "MP2": 0.833, "CCSD(T)": 0.834}, {"member": "P", "r²SCAN": 0.855, "LDA": 0.849, "PBE0": 0.855, "ωB97M-V": 0.855, "Hartree–Fock": 0.862, "MP2": 0.855, "CCSD(T)": 0.855}, {"member": "S", "r²SCAN": 0.875, "LDA": 0.869, "PBE0": 0.874, "ωB97M-V": 0.874, "Hartree–Fock": 0.882, "MP2": 0.874, "CCSD(T)": 0.875}, {"member": "Cl", "r²SCAN": 0.904, "LDA": 0.898, "PBE0": 0.904, "ωB97M-V": 0.904, "Hartree–Fock": 0.911, "MP2": 0.904, "CCSD(T)": 0.905}, {"member": "Ar", "r²SCAN": 0.941, "LDA": 0.935, "PBE0": 0.941, "ωB97M-V": 0.942, "Hartree–Fock": 0.948, "MP2": 0.942, "CCSD(T)": 0.942}, {"member": "K", "r²SCAN": 0.951, "LDA": 0.945, "PBE0": 0.951, "ωB97M-V": 0.952, "Hartree–Fock": 0.962, "MP2": 0.953, "CCSD(T)": 0.954}, {"member": "Ca", "r²SCAN": 0.948, "LDA": 0.942, "PBE0": 0.948, "ωB97M-V": 0.95, "Hartree–Fock": 0.96, "MP2": 0.951, "CCSD(T)": 0.951}, {"member": "Sc", "r²SCAN": 0.936, "LDA": 0.93, "PBE0": 0.937, "ωB97M-V": 0.938, "Hartree–Fock": 0.947, "MP2": 0.938, "CCSD(T)": 0.939}, {"member": "Ti", "r²SCAN": 0.925, "LDA": 0.918, "PBE0": 0.925, "ωB97M-V": 0.927, "Hartree–Fock": 0.935, "MP2": 0.926, "CCSD(T)": 0.927}, {"member": "V", "r²SCAN": 0.915, "LDA": 0.909, "PBE0": 0.915, "ωB97M-V": 0.916, "Hartree–Fock": 0.925, "MP2": 0.916, "CCSD(T)": 0.917}, {"member": "Cr", "r²SCAN": 0.908, "LDA": 0.901, "PBE0": 0.908, "ωB97M-V": 0.908, "Hartree–Fock": 0.918, "MP2": 0.905, "CCSD(T)": 0.908}, {"member": "Mn", "r²SCAN": 0.897, "LDA": 0.889, "PBE0": 0.898, "ωB97M-V": 0.898, "Hartree–Fock": 0.911, "MP2": 0.895, "CCSD(T)": 0.899}, {"member": "Fe", "r²SCAN": 0.884, "LDA": 0.877, "PBE0": 0.885, "ωB97M-V": 0.885, "Hartree–Fock": 0.898, "MP2": 0.881, "CCSD(T)": 0.886}, {"member": "Co", "r²SCAN": 0.876, "LDA": 0.87, "PBE0": 0.877, "ωB97M-V": 0.878, "Hartree–Fock": 0.888, "MP2": 0.875, "CCSD(T)": 0.878}, {"member": "Ni", "r²SCAN": 0.873, "LDA": 0.868, "PBE0": 0.874, "ωB97M-V": 0.875, "Hartree–Fock": 0.882, "MP2": 0.872, "CCSD(T)": 0.874}, {"member": "Cu", "r²SCAN": 0.879, "LDA": 0.876, "PBE0": 0.88, "ωB97M-V": 0.88, "Hartree–Fock": 0.882, "MP2": 0.88, "CCSD(T)": 0.88}, {"member": "Zn", "r²SCAN": 0.894, "LDA": 0.891, "PBE0": 0.895, "ωB97M-V": 0.895, "Hartree–Fock": 0.897, "MP2": 0.895, "CCSD(T)": 0.895}, {"member": "Ga", "r²SCAN": 0.902, "LDA": 0.898, "PBE0": 0.903, "ωB97M-V": 0.903, "Hartree–Fock": 0.907, "MP2": 0.902, "CCSD(T)": 0.903}, {"member": "Ge", "r²SCAN": 0.909, "LDA": 0.905, "PBE0": 0.91, "ωB97M-V": 0.911, "Hartree–Fock": 0.916, "MP2": 0.909, "CCSD(T)": 0.91}, {"member": "As", "r²SCAN": 0.93, "LDA": 0.925, "PBE0": 0.931, "ωB97M-V": 0.931, "Hartree–Fock": 0.937, "MP2": 0.93, "CCSD(T)": 0.931}, {"member": "Se", "r²SCAN": 0.95, "LDA": 0.944, "PBE0": 0.95, "ωB97M-V": 0.95, "Hartree–Fock": 0.957, "MP2": 0.949, "CCSD(T)": 0.95}, {"member": "Br", "r²SCAN": 0.979, "LDA": 0.973, "PBE0": 0.979, "ωB97M-V": 0.98, "Hartree–Fock": 0.986, "MP2": 0.982, "CCSD(T)": 0.982}, {"member": "Kr", "r²SCAN": 1.015, "LDA": 1.009, "PBE0": 1.015, "ωB97M-V": 1.017, "Hartree–Fock": 1.023, "MP2": 1.019, "CCSD(T)": 1.019}, {"member": "Rb", "r²SCAN": 1.031, "LDA": 1.025, "PBE0": 1.031, "ωB97M-V": 1.032, "Hartree–Fock": 1.041, "MP2": 1.032, "CCSD(T)": 1.033}, {"member": "Sr", "r²SCAN": 1.035, "LDA": 1.029, "PBE0": 1.036, "ωB97M-V": 1.037, "Hartree–Fock": 1.047, "MP2": 1.037, "CCSD(T)": 1.038}, {"member": "Y", "r²SCAN": 1.029, "LDA": 1.023, "PBE0": 1.029, "ωB97M-V": 1.031, "Hartree–Fock": 1.041, "MP2": 1.031, "CCSD(T)": 1.032}, {"member": "Zr", "r²SCAN": 1.022, "LDA": 1.015, "PBE0": 1.021, "ωB97M-V": 1.022, "Hartree–Fock": 1.033, "MP2": 1.022, "CCSD(T)": 1.024}, {"member": "Nb", "r²SCAN": 1.016, "LDA": 1.008, "PBE0": 1.015, "ωB97M-V": 1.015, "Hartree–Fock": 1.027, "MP2": 1.014, "CCSD(T)": 1.016}, {"member": "Mo", "r²SCAN": 1.011, "LDA": 1.002, "PBE0": 1.01, "ωB97M-V": 1.009, "Hartree–Fock": 1.023, "MP2": 1.009, "CCSD(T)": 1.011}, {"member": "Tc", "r²SCAN": 1.001, "LDA": 0.993, "PBE0": 1.0, "ωB97M-V": 1.001, "Hartree–Fock": 1.013, "MP2": 1.0, "CCSD(T)": 1.002}, {"member": "Ru", "r²SCAN": 0.995, "LDA": 0.987, "PBE0": 0.994, "ωB97M-V": 0.994, "Hartree–Fock": 1.005, "MP2": 0.993, "CCSD(T)": 0.995}, {"member": "Rh", "r²SCAN": 0.992, "LDA": 0.986, "PBE0": 0.993, "ωB97M-V": 0.993, "Hartree–Fock": 1.002, "MP2": 0.991, "CCSD(T)": 0.993}, {"member": "Pd", "r²SCAN": 0.995, "LDA": 0.991, "PBE0": 0.996, "ωB97M-V": 0.998, "Hartree–Fock": 1.001, "MP2": 0.996, "CCSD(T)": 0.997}, {"member": "Ag", "r²SCAN": 1.003, "LDA": 0.999, "PBE0": 1.004, "ωB97M-V": 1.004, "Hartree–Fock": 1.008, "MP2": 1.003, "CCSD(T)": 1.004}, {"member": "Cd", "r²SCAN": 1.015, "LDA": 1.01, "PBE0": 1.015, "ωB97M-V": 1.016, "Hartree–Fock": 1.019, "MP2": 1.014, "CCSD(T)": 1.016}, {"member": "In", "r²SCAN": 1.018, "LDA": 1.013, "PBE0": 1.019, "ωB97M-V": 1.019, "Hartree–Fock": 1.025, "MP2": 1.018, "CCSD(T)": 1.019}, {"member": "Sn", "r²SCAN": 1.021, "LDA": 1.016, "PBE0": 1.022, "ωB97M-V": 1.022, "Hartree–Fock": 1.029, "MP2": 1.02, "CCSD(T)": 1.021}, {"member": "Sb", "r²SCAN": 1.036, "LDA": 1.029, "PBE0": 1.036, "ωB97M-V": 1.036, "Hartree–Fock": 1.044, "MP2": 1.035, "CCSD(T)": 1.036}, {"member": "Te", "r²SCAN": 1.051, "LDA": 1.044, "PBE0": 1.051, "ωB97M-V": 1.051, "Hartree–Fock": 1.059, "MP2": 1.049, "CCSD(T)": 1.051}, {"member": "I", "r²SCAN": 1.075, "LDA": 1.068, "PBE0": 1.075, "ωB97M-V": 1.076, "Hartree–Fock": 1.084, "MP2": 1.076, "CCSD(T)": 1.078}, {"member": "Xe", "r²SCAN": 1.107, "LDA": 1.1, "PBE0": 1.106, "ωB97M-V": 1.108, "Hartree–Fock": 1.116, "MP2": 1.109, "CCSD(T)": 1.11}, {"member": "Cs", "r²SCAN": 1.118, "LDA": 1.111, "PBE0": 1.118, "ωB97M-V": 1.119, "Hartree–Fock": 1.13, "MP2": 1.123, "CCSD(T)": 1.123}, {"member": "Ba", "r²SCAN": 1.117, "LDA": 1.111, "PBE0": 1.118, "ωB97M-V": 1.119, "Hartree–Fock": 1.132, "MP2": 1.124, "CCSD(T)": 1.124}, {"member": "La", "r²SCAN": 1.105, "LDA": 1.097, "PBE0": 1.106, "ωB97M-V": 1.106, "Hartree–Fock": 1.123, "MP2": 1.113, "CCSD(T)": 1.114}, {"member": "Lu", "r²SCAN": 1.034, "LDA": 1.029, "PBE0": 1.036, "ωB97M-V": 1.037, "Hartree–Fock": 1.046, "MP2": 1.036, "CCSD(T)": 1.038}, {"member": "Hf", "r²SCAN": 1.035, "LDA": 1.029, "PBE0": 1.036, "ωB97M-V": 1.037, "Hartree–Fock": 1.046, "MP2": 1.036, "CCSD(T)": 1.039}, {"member": "Ta", "r²SCAN": 1.034, "LDA": 1.028, "PBE0": 1.035, "ωB97M-V": 1.037, "Hartree–Fock": 1.045, "MP2": 1.035, "CCSD(T)": 1.038}, {"member": "W", "r²SCAN": 1.035, "LDA": 1.028, "PBE0": 1.036, "ωB97M-V": 1.035, "Hartree–Fock": 1.048, "MP2": 1.035, "CCSD(T)": 1.037}, {"member": "Re", "r²SCAN": 1.033, "LDA": 1.026, "PBE0": 1.033, "ωB97M-V": 1.035, "Hartree–Fock": 1.046, "MP2": 1.034, "CCSD(T)": 1.036}, {"member": "Os", "r²SCAN": 1.029, "LDA": 1.023, "PBE0": 1.03, "ωB97M-V": 1.031, "Hartree–Fock": 1.041, "MP2": 1.03, "CCSD(T)": 1.032}, {"member": "Ir", "r²SCAN": 1.031, "LDA": 1.025, "PBE0": 1.032, "ωB97M-V": 1.032, "Hartree–Fock": 1.041, "MP2": 1.033, "CCSD(T)": 1.035}, {"member": "Pt", "r²SCAN": 1.037, "LDA": 1.032, "PBE0": 1.038, "ωB97M-V": 1.038, "Hartree–Fock": 1.044, "MP2": 1.039, "CCSD(T)": 1.04}, {"member": "Au", "r²SCAN": 1.048, "LDA": 1.044, "PBE0": 1.049, "ωB97M-V": 1.05, "Hartree–Fock": 1.053, "MP2": 1.05, "CCSD(T)": 1.051}, {"member": "Hg", "r²SCAN": 1.063, "LDA": 1.058, "PBE0": 1.063, "ωB97M-V": 1.064, "Hartree–Fock": 1.068, "MP2": 1.065, "CCSD(T)": 1.066}, {"member": "Tl", "r²SCAN": 1.068, "LDA": 1.063, "PBE0": 1.068, "ωB97M-V": 1.069, "Hartree–Fock": 1.074, "MP2": 1.069, "CCSD(T)": 1.07}, {"member": "Pb", "r²SCAN": 1.072, "LDA": 1.066, "PBE0": 1.072, "ωB97M-V": 1.072, "Hartree–Fock": 1.08, "MP2": 1.072, "CCSD(T)": 1.074}, {"member": "Bi", "r²SCAN": 1.086, "LDA": 1.08, "PBE0": 1.086, "ωB97M-V": 1.086, "Hartree–Fock": 1.094, "MP2": 1.087, "CCSD(T)": 1.088}], "agreement": {"margin": 0.005, "all methods but Hartree–Fock": {"on_each_member's_sign": {"agree": 70, "disagree": 0}, "on_each_pair's_order": {"agree": 2304, "disagree": 0, "too_close_to_tell": 111}}, "all methods": {"on_each_member's_sign": {"agree": 70, "disagree": 0}, "on_each_pair's_order": {"agree": 2294, "disagree": 1, "too_close_to_tell": 120}}, "LDA against r²SCAN": {"on_each_member's_sign": {"agree": 70, "disagree": 0}, "on_each_pair's_order": {"agree": 2312, "disagree": 0, "too_close_to_tell": 103}, "mean_difference": -0.00559, "mean_absolute_difference_as_percent_of_the_mean_size": 0.6, "mean_absolute_difference_in_changes_between_members_as_percent_of_their_mean_size": 1.1}, "PBE0 against r²SCAN": {"on_each_member's_sign": {"agree": 70, "disagree": 0}, "on_each_pair's_order": {"agree": 2318, "disagree": 0, "too_close_to_tell": 97}, "mean_difference": 0.000257, "mean_absolute_difference_as_percent_of_the_mean_size": 0.1, "mean_absolute_difference_in_changes_between_members_as_percent_of_their_mean_size": 0.5}, "ωB97M-V against r²SCAN": {"on_each_member's_sign": {"agree": 70, "disagree": 0}, "on_each_pair's_order": {"agree": 2310, "disagree": 0, "too_close_to_tell": 105}, "mean_difference": 0.000829, "mean_absolute_difference_as_percent_of_the_mean_size": 0.1, "mean_absolute_difference_in_changes_between_members_as_percent_of_their_mean_size": 0.7}, "MP2 against r²SCAN": {"on_each_member's_sign": {"agree": 70, "disagree": 0}, "on_each_pair's_order": {"agree": 2312, "disagree": 0, "too_close_to_tell": 103}, "mean_difference": 0.000571, "mean_absolute_difference_as_percent_of_the_mean_size": 0.1, "mean_absolute_difference_in_changes_between_members_as_percent_of_their_mean_size": 1.3}, "CCSD(T) against r²SCAN": {"on_each_member's_sign": {"agree": 70, "disagree": 0}, "on_each_pair's_order": {"agree": 2311, "disagree": 0, "too_close_to_tell": 104}, "mean_difference": 0.00179, "mean_absolute_difference_as_percent_of_the_mean_size": 0.2, "mean_absolute_difference_in_changes_between_members_as_percent_of_their_mean_size": 1.1}, "Hartree–Fock against r²SCAN": {"on_each_member's_sign": {"agree": 70, "disagree": 0}, "on_each_pair's_order": {"agree": 2306, "disagree": 0, "too_close_to_tell": 109}, "mean_difference": 0.0083, "mean_absolute_difference_as_percent_of_the_mean_size": 0.9, "mean_absolute_difference_in_changes_between_members_as_percent_of_their_mean_size": 2.5}}}, {"quantity": "the closest approach at 100 eV less the ZBL formula's, in % of that", "methods_and_checks": [{"for": ["H", "He", "Li", "Be", "B", "C", "N", "O", "F", "Ne", "Na", "Mg", "Al", "Si", "P", "S", "Cl", "Ar", "K", "Ca", "Sc", "Ti", "V", "Cr", "Mn", "Fe", "Co", "Ni", "Cu", "Zn", "Ga", "Ge", "As", "Se", "Br", "Kr", "Rb", "Sr", "Y", "Zr", "Nb", "Mo", "Ru", "Rh", "Pd", "Ag", "Cd", "In", "Sn", "Sb", "Te", "I", "Xe", "Cs", "Ba", "La", "Lu", "Hf", "Ta", "W", "Re", "Os", "Ir", "Pt", "Au", "Hg", "Tl", "Pb", "Bi"], "about": "All-electron calculations in PySCF, spin-unrestricted, with scalar relativity (spin-free X2C), Gaussian nuclei, density fitting and no spin–orbit coupling. The basis is Dyall's uncontracted all-electron triple-zeta one, to which we added even-tempered diffuse functions, and d and f functions in its gaps. It has no counterpoise correction. Of the functionals, r²SCAN is the main one, and only ωB97M-V has a term for dispersion. At each distance r²SCAN searched the spins and the numbers of filled σ, π, δ and φ orbitals, in the like double-zeta basis, with real orbitals and the symmetry C2v. It moved one electron at a time, tried the neighbouring distances' configurations and orbitals, and tried opposite spins on the two atoms. The other methods ranked up to twelve of its configurations within 2 eV of its lowest, in that basis. Its own lowest few and each of theirs were then run in the triple-zeta basis, where each method gives its lowest. They all start from r²SCAN's orbitals, so they can miss a state that it puts higher or lacks, as where Hartree–Fock would part the two spins further, or slide into another of the same symmetry. No solution's stability was tested, so one may be a saddle point, and too high. For each free atom, up to eight within 2 eV were run in every method. A d-block atom was also run from every high-spin filling of its s and d orbitals, and of their hybrids. Under about 100 eV, Hartree–Fock then made a like search of its own for the pair, and gives the lower of its two results. MP2 and CCSD(T) weren't run on that search's states. The turning point of a head-on collision with that energy in the centre-of-mass frame, by interpolating each method's energies. MP2 and CCSD(T) freeze the inner shells of heavy pairs. Hartree–Fock has no correlation, so it's also tallied apart. Pairs of noble gases missed our check against 26 curves of 14 pairs, which were fitted to the scattering of fast beams between 1954 and 1974, and mostly come from one review (Leonas, Sov. Phys. Usp. 15, 266 (1973)). At the middles of those curves, from 0.4 to 78 eV, r²SCAN's closest approach is off by a mean 5.4% (the mark was 5%, the signed mean is +3.7% and the worst 13%), CCSD(T)'s by 5.4% and the ZBL formula's by 9.7%. In its changes between pairs, of a mean 0.61 Å, r²SCAN is off by 21% (the mark was a third), with the right sign in 219 of the 222 over 0.1 Å. Other pairs are unchecked."}, {"for": ["Tc"], "about": "All-electron calculations in PySCF, spin-unrestricted, with scalar relativity (spin-free X2C), Gaussian nuclei, density fitting and no spin–orbit coupling. The basis is Dyall's uncontracted all-electron triple-zeta one, to which we added even-tempered diffuse functions, and d and f functions in its gaps. It has no counterpoise correction. Of the functionals, r²SCAN is the main one, and only ωB97M-V has a term for dispersion. At each distance r²SCAN searched the spins and the numbers of filled σ, π, δ and φ orbitals, in the like double-zeta basis, with real orbitals and the symmetry C2v. It moved one electron at a time, tried the neighbouring distances' configurations and orbitals, and tried opposite spins on the two atoms. The other methods ranked up to twelve of its configurations within 2 eV of its lowest, in that basis. Its own lowest few and each of theirs were then run in the triple-zeta basis, where each method gives its lowest. They all start from r²SCAN's orbitals, so they can miss a state that it puts higher or lacks, as where Hartree–Fock would part the two spins further, or slide into another of the same symmetry. No solution's stability was tested, so one may be a saddle point, and too high. For each free atom, up to eight within 2 eV were run in every method. A d-block atom was also run from every high-spin filling of its s and d orbitals, and of their hybrids. Under about 100 eV, Hartree–Fock then made a like search of its own for the pair, and gives the lower of its two results. MP2 and CCSD(T) weren't run on that search's states. Since r²SCAN doesn't keep Tc's d⁵s², every method, with MP2 and CCSD(T), was also run under about 15 eV from the free atoms' Hartree–Fock orbitals, with Tc in that state and any spins opposed, and gives its lowest result. The turning point of a head-on collision with that energy in the centre-of-mass frame, by interpolating each method's energies. MP2 and CCSD(T) freeze the inner shells of heavy pairs. Hartree–Fock has no correlation, so it's also tallied apart. Pairs of noble gases missed our check against 26 curves of 14 pairs, which were fitted to the scattering of fast beams between 1954 and 1974, and mostly come from one review (Leonas, Sov. Phys. Usp. 15, 266 (1973)). At the middles of those curves, from 0.4 to 78 eV, r²SCAN's closest approach is off by a mean 5.4% (the mark was 5%, the signed mean is +3.7% and the worst 13%), CCSD(T)'s by 5.4% and the ZBL formula's by 9.7%. In its changes between pairs, of a mean 0.61 Å, r²SCAN is off by 21% (the mark was a third), with the right sign in 219 of the 222 over 0.1 Å. Other pairs are unchecked."}], "members": [{"member": "H", "r²SCAN": 1.3, "LDA": 1.1, "PBE0": 1.3, "ωB97M-V": 1.4, "Hartree–Fock": 1.8, "MP2": 1.3, "CCSD(T)": 1.3}, {"member": "He", "r²SCAN": 7.0, "LDA": 6.5, "PBE0": 7.0, "ωB97M-V": 7.0, "Hartree–Fock": 7.4, "MP2": 7.1, "CCSD(T)": 7.1}, {"member": "Li", "r²SCAN": 4.6, "LDA": 4.1, "PBE0": 4.6, "ωB97M-V": 4.6, "Hartree–Fock": 5.2, "MP2": 4.7, "CCSD(T)": 4.6}, {"member": "Be", "r²SCAN": 2.6, "LDA": 1.9, "PBE0": 2.6, "ωB97M-V": 2.6, "Hartree–Fock": 3.4, "MP2": 2.6, "CCSD(T)": 2.7}, {"member": "B", "r²SCAN": 0.4, "LDA": -0.3, "PBE0": 0.4, "ωB97M-V": 0.4, "Hartree–Fock": 1.2, "MP2": 0.4, "CCSD(T)": 0.6}, {"member": "C", "r²SCAN": -1.4, "LDA": -2.2, "PBE0": -1.4, "ωB97M-V": -1.4, "Hartree–Fock": -0.5, "MP2": -1.4, "CCSD(T)": -1.3}, {"member": "N", "r²SCAN": -0.8, "LDA": -1.7, "PBE0": -0.9, "ωB97M-V": -0.8, "Hartree–Fock": 0.2, "MP2": -0.7, "CCSD(T)": -0.7}, {"member": "O", "r²SCAN": -0.1, "LDA": -0.9, "PBE0": -0.1, "ωB97M-V": -0.1, "Hartree–Fock": 0.7, "MP2": -0.1, "CCSD(T)": 0.0}, {"member": "F", "r²SCAN": 0.0, "LDA": -0.6, "PBE0": -0.1, "ωB97M-V": 0.0, "Hartree–Fock": 0.5, "MP2": 0.0, "CCSD(T)": 0.1}, {"member": "Ne", "r²SCAN": 0.6, "LDA": 0.2, "PBE0": 0.5, "ωB97M-V": 0.6, "Hartree–Fock": 0.8, "MP2": 0.6, "CCSD(T)": 0.6}, {"member": "Na", "r²SCAN": 0.5, "LDA": 0.1, "PBE0": 0.5, "ωB97M-V": 0.5, "Hartree–Fock": 0.8, "MP2": 0.5, "CCSD(T)": 0.5}, {"member": "Mg", "r²SCAN": 0.9, "LDA": 0.5, "PBE0": 1.0, "ωB97M-V": 1.1, "Hartree–Fock": 1.4, "MP2": 1.0, "CCSD(T)": 1.0}, {"member": "Al", "r²SCAN": 0.8, "LDA": 0.3, "PBE0": 0.9, "ωB97M-V": 0.9, "Hartree–Fock": 1.5, "MP2": 0.8, "CCSD(T)": 0.9}, {"member": "Si", "r²SCAN": 0.7, "LDA": 0.1, "PBE0": 0.8, "ωB97M-V": 0.7, "Hartree–Fock": 1.6, "MP2": 0.6, "CCSD(T)": 0.7}, {"member": "P", "r²SCAN": 1.8, "LDA": 1.1, "PBE0": 1.8, "ωB97M-V": 1.8, "Hartree–Fock": 2.7, "MP2": 1.8, "CCSD(T)": 1.9}, {"member": "S", "r²SCAN": 2.8, "LDA": 2.1, "PBE0": 2.8, "ωB97M-V": 2.7, "Hartree–Fock": 3.6, "MP2": 2.7, "CCSD(T)": 2.8}, {"member": "Cl", "r²SCAN": 5.0, "LDA": 4.3, "PBE0": 4.9, "ωB97M-V": 5.0, "Hartree–Fock": 5.7, "MP2": 4.9, "CCSD(T)": 5.0}, {"member": "Ar", "r²SCAN": 8.0, "LDA": 7.3, "PBE0": 8.0, "ωB97M-V": 8.1, "Hartree–Fock": 8.8, "MP2": 8.1, "CCSD(T)": 8.2}, {"member": "K", "r²SCAN": 8.0, "LDA": 7.3, "PBE0": 8.0, "ωB97M-V": 8.2, "Hartree–Fock": 9.2, "MP2": 8.3, "CCSD(T)": 8.3}, {"member": "Ca", "r²SCAN": 6.5, "LDA": 5.9, "PBE0": 6.6, "ωB97M-V": 6.8, "Hartree–Fock": 7.9, "MP2": 6.9, "CCSD(T)": 7.0}, {"member": "Sc", "r²SCAN": 4.3, "LDA": 3.6, "PBE0": 4.3, "ωB97M-V": 4.5, "Hartree–Fock": 5.5, "MP2": 4.4, "CCSD(T)": 4.6}, {"member": "Ti", "r²SCAN": 2.2, "LDA": 1.4, "PBE0": 2.2, "ωB97M-V": 2.3, "Hartree–Fock": 3.2, "MP2": 2.2, "CCSD(T)": 2.4}, {"member": "V", "r²SCAN": 0.2, "LDA": -0.5, "PBE0": 0.2, "ωB97M-V": 0.3, "Hartree–Fock": 1.3, "MP2": 0.3, "CCSD(T)": 0.4}, {"member": "Cr", "r²SCAN": -1.4, "LDA": -2.1, "PBE0": -1.3, "ωB97M-V": -1.4, "Hartree–Fock": -0.3, "MP2": -1.6, "CCSD(T)": -1.3}, {"member": "Mn", "r²SCAN": -3.3, "LDA": -4.1, "PBE0": -3.2, "ωB97M-V": -3.1, "Hartree–Fock": -1.8, "MP2": -3.5, "CCSD(T)": -3.0}, {"member": "Fe", "r²SCAN": -5.3, "LDA": -6.1, "PBE0": -5.3, "ωB97M-V": -5.2, "Hartree–Fock": -3.9, "MP2": -5.6, "CCSD(T)": -5.2}, {"member": "Co", "r²SCAN": -6.8, "LDA": -7.5, "PBE0": -6.7, "ωB97M-V": -6.6, "Hartree–Fock": -5.6, "MP2": -6.9, "CCSD(T)": -6.6}, {"member": "Ni", "r²SCAN": -7.7, "LDA": -8.2, "PBE0": -7.6, "ωB97M-V": -7.5, "Hartree–Fock": -6.7, "MP2": -7.8, "CCSD(T)": -7.6}, {"member": "Cu", "r²SCAN": -7.7, "LDA": -8.0, "PBE0": -7.6, "ωB97M-V": -7.5, "Hartree–Fock": -7.4, "MP2": -7.5, "CCSD(T)": -7.6}, {"member": "Zn", "r²SCAN": -6.6, "LDA": -6.9, "PBE0": -6.5, "ωB97M-V": -6.5, "Hartree–Fock": -6.3, "MP2": -6.5, "CCSD(T)": -6.5}, {"member": "Ga", "r²SCAN": -6.3, "LDA": -6.7, "PBE0": -6.2, "ωB97M-V": -6.1, "Hartree–Fock": -5.8, "MP2": -6.3, "CCSD(T)": -6.2}, {"member": "Ge", "r²SCAN": -6.0, "LDA": -6.5, "PBE0": -5.9, "ωB97M-V": -5.9, "Hartree–Fock": -5.3, "MP2": -6.1, "CCSD(T)": -5.9}, {"member": "As", "r²SCAN": -4.4, "LDA": -4.9, "PBE0": -4.3, "ωB97M-V": -4.3, "Hartree–Fock": -3.6, "MP2": -4.4, "CCSD(T)": -4.3}, {"member": "Se", "r²SCAN": -2.8, "LDA": -3.4, "PBE0": -2.8, "ωB97M-V": -2.8, "Hartree–Fock": -2.1, "MP2": -2.9, "CCSD(T)": -2.8}, {"member": "Br", "r²SCAN": -0.3, "LDA": -0.9, "PBE0": -0.3, "ωB97M-V": -0.2, "Hartree–Fock": 0.4, "MP2": 0.0, "CCSD(T)": 0.0}, {"member": "Kr", "r²SCAN": 2.9, "LDA": 2.3, "PBE0": 2.9, "ωB97M-V": 3.1, "Hartree–Fock": 3.7, "MP2": 3.3, "CCSD(T)": 3.3}, {"member": "Rb", "r²SCAN": 4.1, "LDA": 3.4, "PBE0": 4.1, "ωB97M-V": 4.2, "Hartree–Fock": 5.1, "MP2": 4.2, "CCSD(T)": 4.3}, {"member": "Sr", "r²SCAN": 4.0, "LDA": 3.4, "PBE0": 4.1, "ωB97M-V": 4.2, "Hartree–Fock": 5.2, "MP2": 4.2, "CCSD(T)": 4.3}, {"member": "Y", "r²SCAN": 3.0, "LDA": 2.4, "PBE0": 3.0, "ωB97M-V": 3.2, "Hartree–Fock": 4.2, "MP2": 3.2, "CCSD(T)": 3.3}, {"member": "Zr", "r²SCAN": 1.9, "LDA": 1.2, "PBE0": 1.8, "ωB97M-V": 1.9, "Hartree–Fock": 3.0, "MP2": 1.9, "CCSD(T)": 2.0}, {"member": "Nb", "r²SCAN": 0.9, "LDA": 0.2, "PBE0": 0.8, "ωB97M-V": 0.8, "Hartree–Fock": 2.0, "MP2": 0.7, "CCSD(T)": 0.9}, {"member": "Mo", "r²SCAN": 0.0, "LDA": -0.8, "PBE0": -0.1, "ωB97M-V": -0.1, "Hartree–Fock": 1.3, "MP2": -0.2, "CCSD(T)": 0.0}, {"member": "Tc", "r²SCAN": -1.3, "LDA": -2.1, "PBE0": -1.4, "ωB97M-V": -1.3, "Hartree–Fock": -0.1, "MP2": -1.4, "CCSD(T)": -1.2}, {"member": "Ru", "r²SCAN": -2.3, "LDA": -3.0, "PBE0": -2.3, "ωB97M-V": -2.3, "Hartree–Fock": -1.3, "MP2": -2.5, "CCSD(T)": -2.2}, {"member": "Rh", "r²SCAN": -2.8, "LDA": -3.4, "PBE0": -2.8, "ωB97M-V": -2.8, "Hartree–Fock": -1.9, "MP2": -2.9, "CCSD(T)": -2.7}, {"member": "Pd", "r²SCAN": -2.9, "LDA": -3.3, "PBE0": -2.8, "ωB97M-V": -2.6, "Hartree–Fock": -2.3, "MP2": -2.8, "CCSD(T)": -2.7}, {"member": "Ag", "r²SCAN": -2.4, "LDA": -2.8, "PBE0": -2.4, "ωB97M-V": -2.3, "Hartree–Fock": -2.0, "MP2": -2.4, "CCSD(T)": -2.3}, {"member": "Cd", "r²SCAN": -1.6, "LDA": -2.0, "PBE0": -1.6, "ωB97M-V": -1.5, "Hartree–Fock": -1.1, "MP2": -1.6, "CCSD(T)": -1.5}, {"member": "In", "r²SCAN": -1.5, "LDA": -2.0, "PBE0": -1.5, "ωB97M-V": -1.4, "Hartree–Fock": -0.9, "MP2": -1.6, "CCSD(T)": -1.5}, {"member": "Sn", "r²SCAN": -1.5, "LDA": -2.1, "PBE0": -1.5, "ωB97M-V": -1.5, "Hartree–Fock": -0.8, "MP2": -1.7, "CCSD(T)": -1.5}, {"member": "Sb", "r²SCAN": -0.4, "LDA": -1.1, "PBE0": -0.4, "ωB97M-V": -0.4, "Hartree–Fock": 0.3, "MP2": -0.5, "CCSD(T)": -0.4}, {"member": "Te", "r²SCAN": 0.8, "LDA": 0.1, "PBE0": 0.7, "ωB97M-V": 0.8, "Hartree–Fock": 1.5, "MP2": 0.6, "CCSD(T)": 0.7}, {"member": "I", "r²SCAN": 2.8, "LDA": 2.1, "PBE0": 2.8, "ωB97M-V": 2.9, "Hartree–Fock": 3.6, "MP2": 2.9, "CCSD(T)": 3.0}, {"member": "Xe", "r²SCAN": 5.5, "LDA": 4.9, "PBE0": 5.5, "ωB97M-V": 5.6, "Hartree–Fock": 6.4, "MP2": 5.8, "CCSD(T)": 5.8}, {"member": "Cs", "r²SCAN": 6.3, "LDA": 5.7, "PBE0": 6.3, "ωB97M-V": 6.4, "Hartree–Fock": 7.5, "MP2": 6.8, "CCSD(T)": 6.8}, {"member": "Ba", "r²SCAN": 6.0, "LDA": 5.4, "PBE0": 6.0, "ωB97M-V": 6.2, "Hartree–Fock": 7.4, "MP2": 6.6, "CCSD(T)": 6.6}, {"member": "La", "r²SCAN": 4.6, "LDA": 3.8, "PBE0": 4.6, "ωB97M-V": 4.7, "Hartree–Fock": 6.3, "MP2": 5.3, "CCSD(T)": 5.4}, {"member": "Lu", "r²SCAN": -5.0, "LDA": -5.4, "PBE0": -4.8, "ωB97M-V": -4.7, "Hartree–Fock": -3.9, "MP2": -4.8, "CCSD(T)": -4.6}, {"member": "Hf", "r²SCAN": -5.1, "LDA": -5.6, "PBE0": -5.0, "ωB97M-V": -4.8, "Hartree–Fock": -4.0, "MP2": -5.0, "CCSD(T)": -4.7}, {"member": "Ta", "r²SCAN": -5.3, "LDA": -5.8, "PBE0": -5.2, "ωB97M-V": -5.1, "Hartree–Fock": -4.3, "MP2": -5.2, "CCSD(T)": -5.0}, {"member": "W", "r²SCAN": -5.4, "LDA": -6.0, "PBE0": -5.3, "ωB97M-V": -5.4, "Hartree–Fock": -4.2, "MP2": -5.4, "CCSD(T)": -5.2}, {"member": "Re", "r²SCAN": -5.8, "LDA": -6.4, "PBE0": -5.7, "ωB97M-V": -5.6, "Hartree–Fock": -4.5, "MP2": -5.7, "CCSD(T)": -5.4}, {"member": "Os", "r²SCAN": -6.2, "LDA": -6.8, "PBE0": -6.2, "ωB97M-V": -6.1, "Hartree–Fock": -5.2, "MP2": -6.2, "CCSD(T)": -6.0}, {"member": "Ir", "r²SCAN": -6.2, "LDA": -6.8, "PBE0": -6.2, "ωB97M-V": -6.1, "Hartree–Fock": -5.4, "MP2": -6.1, "CCSD(T)": -5.9}, {"member": "Pt", "r²SCAN": -5.9, "LDA": -6.3, "PBE0": -5.8, "ωB97M-V": -5.7, "Hartree–Fock": -5.2, "MP2": -5.7, "CCSD(T)": -5.6}, {"member": "Au", "r²SCAN": -5.0, "LDA": -5.4, "PBE0": -4.9, "ωB97M-V": -4.8, "Hartree–Fock": -4.5, "MP2": -4.8, "CCSD(T)": -4.7}, {"member": "Hg", "r²SCAN": -3.8, "LDA": -4.2, "PBE0": -3.8, "ωB97M-V": -3.7, "Hartree–Fock": -3.4, "MP2": -3.6, "CCSD(T)": -3.5}, {"member": "Tl", "r²SCAN": -3.5, "LDA": -4.0, "PBE0": -3.4, "ωB97M-V": -3.4, "Hartree–Fock": -2.9, "MP2": -3.4, "CCSD(T)": -3.3}, {"member": "Pb", "r²SCAN": -3.2, "LDA": -3.8, "PBE0": -3.3, "ωB97M-V": -3.2, "Hartree–Fock": -2.6, "MP2": -3.2, "CCSD(T)": -3.1}, {"member": "Bi", "r²SCAN": -2.1, "LDA": -2.7, "PBE0": -2.1, "ωB97M-V": -2.1, "Hartree–Fock": -1.4, "MP2": -2.0, "CCSD(T)": -1.9}], "agreement": {"margin": 0.5, "all methods but Hartree–Fock": {"on_each_member's_sign": {"agree": 56, "disagree": 0, "too_close_to_tell": 14}, "on_each_pair's_order": {"agree": 2201, "disagree": 0, "too_close_to_tell": 214}}, "all methods": {"on_each_member's_sign": {"agree": 52, "disagree": 2, "too_close_to_tell": 16}, "on_each_pair's_order": {"agree": 2166, "disagree": 2, "too_close_to_tell": 247}}, "LDA against r²SCAN": {"on_each_member's_sign": {"agree": 56, "disagree": 0, "too_close_to_tell": 14}, "on_each_pair's_order": {"agree": 2227, "disagree": 0, "too_close_to_tell": 188}, "mean_difference": -0.593, "mean_absolute_difference_as_percent_of_the_mean_size": 17.2, "mean_absolute_difference_in_changes_between_members_as_percent_of_their_mean_size": 3.4}, "PBE0 against r²SCAN": {"on_each_member's_sign": {"agree": 61, "disagree": 0, "too_close_to_tell": 9}, "on_each_pair's_order": {"agree": 2233, "disagree": 0, "too_close_to_tell": 182}, "mean_difference": 0.02, "mean_absolute_difference_as_percent_of_the_mean_size": 1.4, "mean_absolute_difference_in_changes_between_members_as_percent_of_their_mean_size": 1.5}, "ωB97M-V against r²SCAN": {"on_each_member's_sign": {"agree": 62, "disagree": 0, "too_close_to_tell": 8}, "on_each_pair's_order": {"agree": 2230, "disagree": 0, "too_close_to_tell": 185}, "mean_difference": 0.09, "mean_absolute_difference_as_percent_of_the_mean_size": 2.9, "mean_absolute_difference_in_changes_between_members_as_percent_of_their_mean_size": 2.3}, "MP2 against r²SCAN": {"on_each_member's_sign": {"agree": 62, "disagree": 0, "too_close_to_tell": 8}, "on_each_pair's_order": {"agree": 2221, "disagree": 0, "too_close_to_tell": 194}, "mean_difference": 0.0543, "mean_absolute_difference_as_percent_of_the_mean_size": 3.9, "mean_absolute_difference_in_changes_between_members_as_percent_of_their_mean_size": 4.1}, "CCSD(T) against r²SCAN": {"on_each_member's_sign": {"agree": 62, "disagree": 0, "too_close_to_tell": 8}, "on_each_pair's_order": {"agree": 2226, "disagree": 0, "too_close_to_tell": 189}, "mean_difference": 0.176, "mean_absolute_difference_as_percent_of_the_mean_size": 5.2, "mean_absolute_difference_in_changes_between_members_as_percent_of_their_mean_size": 3.5}, "Hartree–Fock against r²SCAN": {"on_each_member's_sign": {"agree": 58, "disagree": 0, "too_close_to_tell": 12}, "on_each_pair's_order": {"agree": 2193, "disagree": 0, "too_close_to_tell": 222}, "mean_difference": 0.86, "mean_absolute_difference_as_percent_of_the_mean_size": 25.0, "mean_absolute_difference_in_changes_between_members_as_percent_of_their_mean_size": 7.7}}}, {"quantity": "the closest approach at 1000 eV, in Å", "methods_and_checks": [{"for": ["H", "He", "Li", "Be", "B", "C", "N", "O", "F", "Ne", "Na", "Mg", "Al", "Si", "P", "S", "Cl", "Ar", "K", "Ca", "Sc", "Ti", "V", "Cr", "Mn", "Fe", "Co", "Ni", "Cu", "Zn", "Ga", "Ge", "As", "Se", "Br", "Kr", "Rb", "Sr", "Y", "Zr", "Nb", "Mo", "Ru", "Rh", "Pd", "Ag", "Cd", "In", "Sn", "Sb", "Te", "I", "Xe", "Cs", "Ba", "La", "Lu", "Hf", "Ta", "W", "Re", "Os", "Ir", "Pt", "Au", "Hg", "Tl", "Pb", "Bi"], "about": "All-electron calculations in PySCF, spin-unrestricted, with scalar relativity (spin-free X2C), Gaussian nuclei, density fitting and no spin–orbit coupling. The basis is Dyall's uncontracted all-electron triple-zeta one, to which we added even-tempered diffuse functions, and d and f functions in its gaps. It has no counterpoise correction. Of the functionals, r²SCAN is the main one, and only ωB97M-V has a term for dispersion. At each distance r²SCAN searched the spins and the numbers of filled σ, π, δ and φ orbitals, in the like double-zeta basis, with real orbitals and the symmetry C2v. It moved one electron at a time, tried the neighbouring distances' configurations and orbitals, and tried opposite spins on the two atoms. The other methods ranked up to twelve of its configurations within 2 eV of its lowest, in that basis. Its own lowest few and each of theirs were then run in the triple-zeta basis, where each method gives its lowest. They all start from r²SCAN's orbitals, so they can miss a state that it puts higher or lacks, as where Hartree–Fock would part the two spins further, or slide into another of the same symmetry. No solution's stability was tested, so one may be a saddle point, and too high. For each free atom, up to eight within 2 eV were run in every method. A d-block atom was also run from every high-spin filling of its s and d orbitals, and of their hybrids. Under about 100 eV, Hartree–Fock then made a like search of its own for the pair, and gives the lower of its two results. MP2 and CCSD(T) weren't run on that search's states. The turning point of a head-on collision with that energy in the centre-of-mass frame, by interpolating each method's energies. MP2 and CCSD(T) freeze the inner shells of heavy pairs. Hartree–Fock has no correlation, so it's also tallied apart. Pairs of noble gases missed our check against 26 curves of 14 pairs, which were fitted to the scattering of fast beams between 1954 and 1974, and mostly come from one review (Leonas, Sov. Phys. Usp. 15, 266 (1973)). At the middles of those curves, from 0.4 to 78 eV, r²SCAN's closest approach is off by a mean 5.4% (the mark was 5%, the signed mean is +3.7% and the worst 13%), CCSD(T)'s by 5.4% and the ZBL formula's by 9.7%. In its changes between pairs, of a mean 0.61 Å, r²SCAN is off by 21% (the mark was a third), with the right sign in 219 of the 222 over 0.1 Å. Other pairs are unchecked."}, {"for": ["Tc"], "about": "All-electron calculations in PySCF, spin-unrestricted, with scalar relativity (spin-free X2C), Gaussian nuclei, density fitting and no spin–orbit coupling. The basis is Dyall's uncontracted all-electron triple-zeta one, to which we added even-tempered diffuse functions, and d and f functions in its gaps. It has no counterpoise correction. Of the functionals, r²SCAN is the main one, and only ωB97M-V has a term for dispersion. At each distance r²SCAN searched the spins and the numbers of filled σ, π, δ and φ orbitals, in the like double-zeta basis, with real orbitals and the symmetry C2v. It moved one electron at a time, tried the neighbouring distances' configurations and orbitals, and tried opposite spins on the two atoms. The other methods ranked up to twelve of its configurations within 2 eV of its lowest, in that basis. Its own lowest few and each of theirs were then run in the triple-zeta basis, where each method gives its lowest. They all start from r²SCAN's orbitals, so they can miss a state that it puts higher or lacks, as where Hartree–Fock would part the two spins further, or slide into another of the same symmetry. No solution's stability was tested, so one may be a saddle point, and too high. For each free atom, up to eight within 2 eV were run in every method. A d-block atom was also run from every high-spin filling of its s and d orbitals, and of their hybrids. Under about 100 eV, Hartree–Fock then made a like search of its own for the pair, and gives the lower of its two results. MP2 and CCSD(T) weren't run on that search's states. Since r²SCAN doesn't keep Tc's d⁵s², every method, with MP2 and CCSD(T), was also run under about 15 eV from the free atoms' Hartree–Fock orbitals, with Tc in that state and any spins opposed, and gives its lowest result. The turning point of a head-on collision with that energy in the centre-of-mass frame, by interpolating each method's energies. MP2 and CCSD(T) freeze the inner shells of heavy pairs. Hartree–Fock has no correlation, so it's also tallied apart. Pairs of noble gases missed our check against 26 curves of 14 pairs, which were fitted to the scattering of fast beams between 1954 and 1974, and mostly come from one review (Leonas, Sov. Phys. Usp. 15, 266 (1973)). At the middles of those curves, from 0.4 to 78 eV, r²SCAN's closest approach is off by a mean 5.4% (the mark was 5%, the signed mean is +3.7% and the worst 13%), CCSD(T)'s by 5.4% and the ZBL formula's by 9.7%. In its changes between pairs, of a mean 0.61 Å, r²SCAN is off by 21% (the mark was a third), with the right sign in 219 of the 222 over 0.1 Å. Other pairs are unchecked."}], "members": [{"member": "H", "r²SCAN": 0.109, "LDA": 0.109, "PBE0": 0.109, "ωB97M-V": 0.109, "Hartree–Fock": 0.109, "MP2": 0.109, "CCSD(T)": 0.109}, {"member": "He", "r²SCAN": 0.165, "LDA": 0.165, "PBE0": 0.165, "ωB97M-V": 0.165, "Hartree–Fock": 0.165, "MP2": 0.165, "CCSD(T)": 0.165}, {"member": "Li", "r²SCAN": 0.205, "LDA": 0.205, "PBE0": 0.205, "ωB97M-V": 0.205, "Hartree–Fock": 0.205, "MP2": 0.205, "CCSD(T)": 0.205}, {"member": "Be", "r²SCAN": 0.24, "LDA": 0.24, "PBE0": 0.24, "ωB97M-V": 0.24, "Hartree–Fock": 0.241, "MP2": 0.24, "CCSD(T)": 0.24}, {"member": "B", "r²SCAN": 0.268, "LDA": 0.268, "PBE0": 0.268, "ωB97M-V": 0.268, "Hartree–Fock": 0.269, "MP2": 0.268, "CCSD(T)": 0.268}, {"member": "C", "r²SCAN": 0.288, "LDA": 0.288, "PBE0": 0.288, "ωB97M-V": 0.289, "Hartree–Fock": 0.289, "MP2": 0.289, "CCSD(T)": 0.289}, {"member": "N", "r²SCAN": 0.305, "LDA": 0.304, "PBE0": 0.305, "ωB97M-V": 0.305, "Hartree–Fock": 0.306, "MP2": 0.305, "CCSD(T)": 0.305}, {"member": "O", "r²SCAN": 0.318, "LDA": 0.317, "PBE0": 0.318, "ωB97M-V": 0.318, "Hartree–Fock": 0.318, "MP2": 0.318, "CCSD(T)": 0.318}, {"member": "F", "r²SCAN": 0.33, "LDA": 0.329, "PBE0": 0.329, "ωB97M-V": 0.33, "Hartree–Fock": 0.33, "MP2": 0.33, "CCSD(T)": 0.33}, {"member": "Ne", "r²SCAN": 0.342, "LDA": 0.341, "PBE0": 0.341, "ωB97M-V": 0.342, "Hartree–Fock": 0.342, "MP2": 0.342, "CCSD(T)": 0.342}, {"member": "Na", "r²SCAN": 0.353, "LDA": 0.353, "PBE0": 0.353, "ωB97M-V": 0.353, "Hartree–Fock": 0.354, "MP2": 0.353, "CCSD(T)": 0.353}, {"member": "Mg", "r²SCAN": 0.366, "LDA": 0.365, "PBE0": 0.366, "ωB97M-V": 0.366, "Hartree–Fock": 0.366, "MP2": 0.366, "CCSD(T)": 0.366}, {"member": "Al", "r²SCAN": 0.379, "LDA": 0.378, "PBE0": 0.378, "ωB97M-V": 0.379, "Hartree–Fock": 0.379, "MP2": 0.379, "CCSD(T)": 0.379}, {"member": "Si", "r²SCAN": 0.392, "LDA": 0.391, "PBE0": 0.392, "ωB97M-V": 0.392, "Hartree–Fock": 0.393, "MP2": 0.392, "CCSD(T)": 0.392}, {"member": "P", "r²SCAN": 0.405, "LDA": 0.404, "PBE0": 0.405, "ωB97M-V": 0.405, "Hartree–Fock": 0.407, "MP2": 0.406, "CCSD(T)": 0.406}, {"member": "S", "r²SCAN": 0.416, "LDA": 0.414, "PBE0": 0.416, "ωB97M-V": 0.416, "Hartree–Fock": 0.417, "MP2": 0.416, "CCSD(T)": 0.416}, {"member": "Cl", "r²SCAN": 0.422, "LDA": 0.421, "PBE0": 0.422, "ωB97M-V": 0.422, "Hartree–Fock": 0.423, "MP2": 0.422, "CCSD(T)": 0.422}, {"member": "Ar", "r²SCAN": 0.427, "LDA": 0.426, "PBE0": 0.427, "ωB97M-V": 0.427, "Hartree–Fock": 0.428, "MP2": 0.427, "CCSD(T)": 0.427}, {"member": "K", "r²SCAN": 0.431, "LDA": 0.429, "PBE0": 0.43, "ωB97M-V": 0.431, "Hartree–Fock": 0.432, "MP2": 0.431, "CCSD(T)": 0.431}, {"member": "Ca", "r²SCAN": 0.433, "LDA": 0.431, "PBE0": 0.433, "ωB97M-V": 0.433, "Hartree–Fock": 0.434, "MP2": 0.433, "CCSD(T)": 0.433}, {"member": "Sc", "r²SCAN": 0.435, "LDA": 0.434, "PBE0": 0.435, "ωB97M-V": 0.435, "Hartree–Fock": 0.436, "MP2": 0.435, "CCSD(T)": 0.435}, {"member": "Ti", "r²SCAN": 0.437, "LDA": 0.436, "PBE0": 0.437, "ωB97M-V": 0.437, "Hartree–Fock": 0.438, "MP2": 0.437, "CCSD(T)": 0.437}, {"member": "V", "r²SCAN": 0.44, "LDA": 0.439, "PBE0": 0.44, "ωB97M-V": 0.44, "Hartree–Fock": 0.441, "MP2": 0.44, "CCSD(T)": 0.44}, {"member": "Cr", "r²SCAN": 0.443, "LDA": 0.442, "PBE0": 0.443, "ωB97M-V": 0.443, "Hartree–Fock": 0.444, "MP2": 0.443, "CCSD(T)": 0.443}, {"member": "Mn", "r²SCAN": 0.446, "LDA": 0.445, "PBE0": 0.446, "ωB97M-V": 0.446, "Hartree–Fock": 0.447, "MP2": 0.446, "CCSD(T)": 0.446}, {"member": "Fe", "r²SCAN": 0.45, "LDA": 0.448, "PBE0": 0.45, "ωB97M-V": 0.45, "Hartree–Fock": 0.451, "MP2": 0.45, "CCSD(T)": 0.45}, {"member": "Co", "r²SCAN": 0.453, "LDA": 0.452, "PBE0": 0.453, "ωB97M-V": 0.454, "Hartree–Fock": 0.454, "MP2": 0.453, "CCSD(T)": 0.454}, {"member": "Ni", "r²SCAN": 0.457, "LDA": 0.456, "PBE0": 0.457, "ωB97M-V": 0.457, "Hartree–Fock": 0.458, "MP2": 0.457, "CCSD(T)": 0.457}, {"member": "Cu", "r²SCAN": 0.461, "LDA": 0.46, "PBE0": 0.461, "ωB97M-V": 0.461, "Hartree–Fock": 0.462, "MP2": 0.462, "CCSD(T)": 0.461}, {"member": "Zn", "r²SCAN": 0.466, "LDA": 0.465, "PBE0": 0.466, "ωB97M-V": 0.467, "Hartree–Fock": 0.467, "MP2": 0.467, "CCSD(T)": 0.467}, {"member": "Ga", "r²SCAN": 0.473, "LDA": 0.472, "PBE0": 0.473, "ωB97M-V": 0.473, "Hartree–Fock": 0.473, "MP2": 0.473, "CCSD(T)": 0.473}, {"member": "Ge", "r²SCAN": 0.479, "LDA": 0.478, "PBE0": 0.479, "ωB97M-V": 0.48, "Hartree–Fock": 0.48, "MP2": 0.48, "CCSD(T)": 0.48}, {"member": "As", "r²SCAN": 0.487, "LDA": 0.486, "PBE0": 0.487, "ωB97M-V": 0.487, "Hartree–Fock": 0.488, "MP2": 0.487, "CCSD(T)": 0.487}, {"member": "Se", "r²SCAN": 0.494, "LDA": 0.493, "PBE0": 0.494, "ωB97M-V": 0.494, "Hartree–Fock": 0.495, "MP2": 0.494, "CCSD(T)": 0.495}, {"member": "Br", "r²SCAN": 0.501, "LDA": 0.5, "PBE0": 0.501, "ωB97M-V": 0.501, "Hartree–Fock": 0.502, "MP2": 0.502, "CCSD(T)": 0.502}, {"member": "Kr", "r²SCAN": 0.508, "LDA": 0.506, "PBE0": 0.508, "ωB97M-V": 0.508, "Hartree–Fock": 0.509, "MP2": 0.509, "CCSD(T)": 0.509}, {"member": "Rb", "r²SCAN": 0.512, "LDA": 0.511, "PBE0": 0.512, "ωB97M-V": 0.512, "Hartree–Fock": 0.513, "MP2": 0.512, "CCSD(T)": 0.512}, {"member": "Sr", "r²SCAN": 0.515, "LDA": 0.513, "PBE0": 0.515, "ωB97M-V": 0.515, "Hartree–Fock": 0.516, "MP2": 0.515, "CCSD(T)": 0.515}, {"member": "Y", "r²SCAN": 0.516, "LDA": 0.515, "PBE0": 0.516, "ωB97M-V": 0.516, "Hartree–Fock": 0.517, "MP2": 0.516, "CCSD(T)": 0.516}, {"member": "Zr", "r²SCAN": 0.517, "LDA": 0.516, "PBE0": 0.517, "ωB97M-V": 0.517, "Hartree–Fock": 0.518, "MP2": 0.517, "CCSD(T)": 0.517}, {"member": "Nb", "r²SCAN": 0.519, "LDA": 0.517, "PBE0": 0.518, "ωB97M-V": 0.519, "Hartree–Fock": 0.52, "MP2": 0.518, "CCSD(T)": 0.519}, {"member": "Mo", "r²SCAN": 0.52, "LDA": 0.519, "PBE0": 0.52, "ωB97M-V": 0.52, "Hartree–Fock": 0.521, "MP2": 0.52, "CCSD(T)": 0.52}, {"member": "Tc", "r²SCAN": 0.522, "LDA": 0.521, "PBE0": 0.522, "ωB97M-V": 0.522, "Hartree–Fock": 0.523, "MP2": 0.522, "CCSD(T)": 0.522}, {"member": "Ru", "r²SCAN": 0.525, "LDA": 0.523, "PBE0": 0.524, "ωB97M-V": 0.525, "Hartree–Fock": 0.525, "MP2": 0.525, "CCSD(T)": 0.525}, {"member": "Rh", "r²SCAN": 0.528, "LDA": 0.527, "PBE0": 0.528, "ωB97M-V": 0.528, "Hartree–Fock": 0.528, "MP2": 0.528, "CCSD(T)": 0.528}, {"member": "Pd", "r²SCAN": 0.531, "LDA": 0.53, "PBE0": 0.531, "ωB97M-V": 0.531, "Hartree–Fock": 0.532, "MP2": 0.531, "CCSD(T)": 0.531}, {"member": "Ag", "r²SCAN": 0.535, "LDA": 0.534, "PBE0": 0.535, "ωB97M-V": 0.535, "Hartree–Fock": 0.536, "MP2": 0.535, "CCSD(T)": 0.535}, {"member": "Cd", "r²SCAN": 0.539, "LDA": 0.538, "PBE0": 0.539, "ωB97M-V": 0.539, "Hartree–Fock": 0.54, "MP2": 0.539, "CCSD(T)": 0.539}, {"member": "In", "r²SCAN": 0.544, "LDA": 0.543, "PBE0": 0.544, "ωB97M-V": 0.544, "Hartree–Fock": 0.545, "MP2": 0.544, "CCSD(T)": 0.544}, {"member": "Sn", "r²SCAN": 0.549, "LDA": 0.547, "PBE0": 0.549, "ωB97M-V": 0.549, "Hartree–Fock": 0.55, "MP2": 0.549, "CCSD(T)": 0.549}, {"member": "Sb", "r²SCAN": 0.553, "LDA": 0.552, "PBE0": 0.553, "ωB97M-V": 0.553, "Hartree–Fock": 0.555, "MP2": 0.553, "CCSD(T)": 0.554}, {"member": "Te", "r²SCAN": 0.558, "LDA": 0.556, "PBE0": 0.557, "ωB97M-V": 0.558, "Hartree–Fock": 0.559, "MP2": 0.558, "CCSD(T)": 0.558}, {"member": "I", "r²SCAN": 0.562, "LDA": 0.56, "PBE0": 0.561, "ωB97M-V": 0.562, "Hartree–Fock": 0.563, "MP2": 0.563, "CCSD(T)": 0.563}, {"member": "Xe", "r²SCAN": 0.565, "LDA": 0.563, "PBE0": 0.565, "ωB97M-V": 0.565, "Hartree–Fock": 0.567, "MP2": 0.566, "CCSD(T)": 0.566}, {"member": "Cs", "r²SCAN": 0.566, "LDA": 0.564, "PBE0": 0.566, "ωB97M-V": 0.566, "Hartree–Fock": 0.568}, {"member": "Ba", "r²SCAN": 0.565, "LDA": 0.563, "PBE0": 0.565, "ωB97M-V": 0.565, "Hartree–Fock": 0.568}, {"member": "La", "r²SCAN": 0.562, "LDA": 0.56, "PBE0": 0.562, "ωB97M-V": 0.563, "Hartree–Fock": 0.565}, {"member": "Lu", "r²SCAN": 0.556, "LDA": 0.555, "PBE0": 0.556, "ωB97M-V": 0.556, "Hartree–Fock": 0.556, "MP2": 0.556, "CCSD(T)": 0.556}, {"member": "Hf", "r²SCAN": 0.558, "LDA": 0.557, "PBE0": 0.558, "ωB97M-V": 0.558, "Hartree–Fock": 0.558, "MP2": 0.559, "CCSD(T)": 0.559}, {"member": "Ta", "r²SCAN": 0.56, "LDA": 0.559, "PBE0": 0.56, "ωB97M-V": 0.56, "Hartree–Fock": 0.561, "MP2": 0.561, "CCSD(T)": 0.561}, {"member": "W", "r²SCAN": 0.562, "LDA": 0.561, "PBE0": 0.562, "ωB97M-V": 0.562, "Hartree–Fock": 0.563}, {"member": "Re", "r²SCAN": 0.565, "LDA": 0.564, "PBE0": 0.565, "ωB97M-V": 0.565, "Hartree–Fock": 0.565}, {"member": "Os", "r²SCAN": 0.567, "LDA": 0.566, "PBE0": 0.567, "ωB97M-V": 0.567, "Hartree–Fock": 0.568}, {"member": "Ir", "r²SCAN": 0.57, "LDA": 0.569, "PBE0": 0.57, "ωB97M-V": 0.571, "Hartree–Fock": 0.571, "MP2": 0.571, "CCSD(T)": 0.571}, {"member": "Pt", "r²SCAN": 0.574, "LDA": 0.573, "PBE0": 0.574, "ωB97M-V": 0.574, "Hartree–Fock": 0.575, "MP2": 0.574, "CCSD(T)": 0.574}, {"member": "Au", "r²SCAN": 0.578, "LDA": 0.577, "PBE0": 0.578, "ωB97M-V": 0.578, "Hartree–Fock": 0.579, "MP2": 0.578, "CCSD(T)": 0.578}, {"member": "Hg", "r²SCAN": 0.582, "LDA": 0.581, "PBE0": 0.582, "ωB97M-V": 0.582, "Hartree–Fock": 0.583, "MP2": 0.583, "CCSD(T)": 0.583}, {"member": "Tl", "r²SCAN": 0.587, "LDA": 0.586, "PBE0": 0.587, "ωB97M-V": 0.587, "Hartree–Fock": 0.588, "MP2": 0.587, "CCSD(T)": 0.587}, {"member": "Pb", "r²SCAN": 0.592, "LDA": 0.59, "PBE0": 0.591, "ωB97M-V": 0.592, "Hartree–Fock": 0.593, "MP2": 0.592, "CCSD(T)": 0.592}, {"member": "Bi", "r²SCAN": 0.596, "LDA": 0.595, "PBE0": 0.596, "ωB97M-V": 0.596, "Hartree–Fock": 0.598, "MP2": 0.597, "CCSD(T)": 0.597}], "agreement": {"margin": 0.005, "all methods but Hartree–Fock": {"on_each_member's_sign": {"agree": 70, "disagree": 0}, "on_each_pair's_order": {"agree": 2309, "disagree": 0, "too_close_to_tell": 106}}, "all methods": {"on_each_member's_sign": {"agree": 70, "disagree": 0}, "on_each_pair's_order": {"agree": 2307, "disagree": 0, "too_close_to_tell": 108}}, "LDA against r²SCAN": {"on_each_member's_sign": {"agree": 70, "disagree": 0}, "on_each_pair's_order": {"agree": 2309, "disagree": 0, "too_close_to_tell": 106}, "mean_difference": -0.00113, "mean_absolute_difference_as_percent_of_the_mean_size": 0.2, "mean_absolute_difference_in_changes_between_members_as_percent_of_their_mean_size": 0.5}, "PBE0 against r²SCAN": {"on_each_member's_sign": {"agree": 70, "disagree": 0}, "on_each_pair's_order": {"agree": 2312, "disagree": 0, "too_close_to_tell": 103}, "mean_difference": -0.000129, "mean_absolute_difference_as_percent_of_the_mean_size": 0.0, "mean_absolute_difference_in_changes_between_members_as_percent_of_their_mean_size": 0.2}, "ωB97M-V against r²SCAN": {"on_each_member's_sign": {"agree": 70, "disagree": 0}, "on_each_pair's_order": {"agree": 2313, "disagree": 0, "too_close_to_tell": 102}, "mean_difference": 8.57e-05, "mean_absolute_difference_as_percent_of_the_mean_size": 0.0, "mean_absolute_difference_in_changes_between_members_as_percent_of_their_mean_size": 0.1}, "MP2 against r²SCAN": {"on_each_member's_sign": {"agree": 64, "disagree": 0}, "on_each_pair's_order": {"agree": 1953, "disagree": 0, "too_close_to_tell": 63}, "mean_difference": 0.000203, "mean_absolute_difference_as_percent_of_the_mean_size": 0.1, "mean_absolute_difference_in_changes_between_members_as_percent_of_their_mean_size": 0.3}, "CCSD(T) against r²SCAN": {"on_each_member's_sign": {"agree": 64, "disagree": 0}, "on_each_pair's_order": {"agree": 1953, "disagree": 0, "too_close_to_tell": 63}, "mean_difference": 0.00025, "mean_absolute_difference_as_percent_of_the_mean_size": 0.1, "mean_absolute_difference_in_changes_between_members_as_percent_of_their_mean_size": 0.3}, "Hartree–Fock against r²SCAN": {"on_each_member's_sign": {"agree": 70, "disagree": 0}, "on_each_pair's_order": {"agree": 2311, "disagree": 0, "too_close_to_tell": 104}, "mean_difference": 0.000929, "mean_absolute_difference_as_percent_of_the_mean_size": 0.2, "mean_absolute_difference_in_changes_between_members_as_percent_of_their_mean_size": 0.5}}}]}